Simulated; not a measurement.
{"formula": "Y2Fe14B", "space_group": "P4_2/mnm", "property": "sound speeds, the Debye temperature, and rough estimates of the thermal conductivity", "method": {"name": "Christoffel's equation for sound, starting from the crystal as relaxed in revPBE", "program": "dft", "run_in": "revPBE", "by_quantity": ["Debye temperature, longitudinal speed of sound, transverse speed of sound: revPBE, from the elastic constants"], "in_general": "The elastic constants, from strained cells in the ground state's own method, give the speeds and the Debye temperature. Cahill's model gives the conductivity of a glass, and Slack's formula a rough one for the crystal, with no scattering calculated and the anharmonicity guessed from Poisson's ratio. In our test on 51 measured crystals, with r²SCAN's elastic constants, Slack's was typically off by a factor of 2.6, either way. The ground state's own program gives the stresses. Our own scripts fit the elastic constants to them, and apply the published formulas."}, "structure": {"cell": {"a": 8.785, "c": 12.01}, "sites": [["Y", "4f", 0.1435, 0.1435, 0], ["Y", "4g", 0.2663, 0.7337, 0], ["Fe", "4c", 0, 0.5, 0], ["Fe", "4e", 0, 0, 0.3848], ["Fe", "8j", 0.1832, 0.1832, 0.254], ["Fe", "8j", 0.4027, 0.4027, 0.2988], ["Fe", "16k", 0.0364, 0.6408, 0.1749], ["Fe", "16k", 0.066, 0.7251, 0.3734], ["B", "4f", 0.375, 0.375, 0]], "relaxed_in": "revPBE", "starting_structure": "a measured one from the Crystallography Open Database"}, "values": {"longitudinal_sound_speed_of_a_polycrystal_in_km/s": 5.73, "shear_sound_speed_of_a_polycrystal_in_km/s": 3.18, "Debye_mean_of_the_sound_speeds_in_km/s": 3.54, "highest_sound_speed_in_any_direction_in_km/s": 5.88, "lowest_sound_speed_in_any_direction_in_km/s": 2.89, "acoustic_impedance_of_a_polycrystal_in_MRayl": 39.9, "Debye_temperature_from_the_elastic_constants_in_K": 441, "least_lattice_thermal_conductivity_at_300_K_by_Cahill's_model_in_W/(m_K)": 1.03, "lattice_thermal_conductivity_at_300_K_by_Slack's_formula_in_W/(m_K)": null}, "notes_on_the_results": {"notes": ["Sound, from the elastic constants by the DFT code's revPBE: in a polycrystal 5.73 km/s lengthwise and 3.18 in shear, from a bulk modulus of 135 GPa, a shear modulus of 70.4 GPa and a density of 6.95 g/cm³. Its acoustic impedance is 39.9 MRayl.", "The three waves' speeds in km/s are 5.88, 3.16 and 2.89 along a; 5.87, 3.16 and 3.16 along c. Over all directions they range from 2.89 to 5.88.", "Debye temperature: 441 K, from a mean speed of 3.54 km/s, which is over the single crystal's directions and weights the slowest waves most.", "Cahill's model gives 1.03 W/(m K) at 300 K for the conductivity that its lattice would have as a glass, which is roughly the least that it could have.", "In revPBE it is a metal, whose electrons carry and scatter heat, so Slack's estimate is left out."]}, "run_times": {"this_calculation": ["revPBE relaxation in a fixed cell for the elastic constants, 4 runs (68 atoms, 144 k-points, spin-polarised, 6 steps): 29 min to 1.9 h each on 32 vCPUs, summing to 5.0 h.", "revPBE relaxation in a fixed cell for the elastic constants (68 atoms, 144 k-points, spin-polarised, 5 steps): 33 min on 16 vCPUs (AMD EPYC).", "Together these used 169 vCPU-hours."]}}